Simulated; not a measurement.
{"material": "amorphous SiO₂/largely crystalline HfO₂ with an oxide layer of 75% Dy and 25% Rb", "family": "dipole layers between amorphous silica and largely crystalline hafnia", "design": {"dopant": "Rb", "codopant": "Dy", "share": 75}, "added_cations_1e14_per_cm2": {"Dy": 5.44, "Rb": 1.81}, "method": "Learned potentials made this structure. NEP89 quenched the two films, and PET-MAD relaxed them, and then, with every mass set to 25 u, melted the middle of the stack at 5000 K, held it at 3200 K for 4.5 ps, cooled it to 1400 K in 9 ps and then to 100 K, and relaxed it. r²SCAN in our DFT code at 500 eV (PAW, Γ point, dipole correction) then relaxed it for up to 12 steps, towards 0.12 eV/Å. Atoms tagged 0 stayed where the potentials put them, and those tagged 2 moved as one body. The undoped stacks' and crystalline oxides' values were calculated beforehand in our DFT code, with the same PAW files. A threshold shift is the vacuum step of a blank, which is the same stack with a layer of HfO₂, less this stack's. The learned potential is poor for open 4f shells, so it melted Y in place of Dy, and only the DFT relaxation tells the two apart. There Dy is trivalent, with its 4f electrons held in the core, so their levels are left out of the gap.", "check_against_measurements": "This method missed its check: for six elements, differences between mean shifts were 0.32 V off, where 0.25 was allowed and predicting no change gives 0.44. That supports a large change's direction, and not its size. The other quantities are unchecked. Measured with Dy alone, in other stacks: about −0.25 V from a 1 nm cap, of which an unknown share reached the interface (Van Elshocht et al., Journal of Vacuum Science and Technology B 27, 209, 2009). No measured shift was compared for Rb.", "limits": "There is no silicon channel, gate metal or fixed charge, and the layer was put at the interface by hand. The potentials have no explicit long-range electrostatics. PET-MAD's energies favour large dipoles more than r²SCAN's do, so it probably exaggerates differences between layers. The slab's free faces can set its gap. The melt's height is fixed by an assumed volume for each oxide, which the added thickness mostly repeats.", "note": "This is one small glass. Its step scatters from glass to glass by 0.6 to 1.2 V, depending on the layer, so only the mean of many is a prediction. A state's shares are as our DFT code divides it among the atoms, and another division would give other shares.", "caution": "Some of these results are doubtful; see the notes after them.", "zero_of_the_shifts": "The blank only adds HfO₂ to HfO₂, which should shift nothing, yet its vacuum step lies 0.26 ± 0.05 V from that of the stack with no layer, for an unknown cause. So the zero of these shifts is unsure by about that much, and those from the blank were mostly more negative than the measured ones.", "threshold_shift_of_all_cells_V": {"mean": -0.789, "standard_error": 0.092, "cells": 127, "mean_from_the_stack_with_no_layer": -0.521}, "r2SCAN": {"vacuum_step_hafnia_less_silica_eV": -2.49, "slab_gap_eV": 4.318, "highest_filled_state_shares": {"Si": 0.01, "O": 0.95, "Hf": 0.01, "Dy": 0.03, "Rb": 0.0}, "lowest_empty_state_shares": {"Si": 0.0, "O": 0.4, "Hf": 0.6, "Dy": 0.0, "Rb": 0.0}, "threshold_shift_V": 0.186, "largest_force_left_eV_per_angstrom": 0.067, "dopants": {"Dy": {"effective_coordination_number": 5.14, "oxygen_bond_angstrom": 2.239, "share_of_its_oxygens_on_Si": 0.54, "share_of_its_oxygens_on_Hf": 0.42}, "Rb": {"effective_coordination_number": 6.58, "oxygen_bond_angstrom": 2.946, "share_of_its_oxygens_on_Si": 0.46, "share_of_its_oxygens_on_Hf": 0.69}}, "Si_O_Si_bridges": 40, "oxygens_on_one_Si": 16, "O_O_bonds": 0}, "structure_from_the_learned_potentials": {"cell_angstrom": [10.5, 10.5, 29.0], "elements": "Si O Si Si Si O O Si O O Si O O O O O Si O Si O O O O Si O Si Si O O O O Si O O O Si Si Si O O O Si Si Si Si O Si O O O O O O Si O O Si O O O O O O O O O Si O O Si O O Hf Hf O O O O Hf O Hf O O O O O O O Hf O O O O Hf Hf O O O Hf Hf O O Hf Hf O O O Hf O O O O O O O Hf Hf O Hf O O O O O O O O Hf O Hf O Hf Hf O O Hf O Hf O Hf O Hf Hf O O O Dy O O O Dy O Dy Dy Dy Rb Dy O O O Rb O", "tags": "000101000001100001110101011000110100001110110110101011000011010011101011212221211122111211212222122122212211221122212211112211121211211221221111111111111111111111", "positions_angstrom": [[4.517, 4.554, 5.997], [3.075, 4.313, 6.691], [4.161, 9.939, 6.015], [10.495, 7.832, 14.105], [8.043, 7.101, 6.08], [4.281, 0.736, 10.049], [4.951, 3.144, 5.341], [3.866, 0.668, 8.495], [1.1, 3.578, 8.358], [8.564, 9.489, 8.446], [5.426, 1.963, 6.358], [9.572, 10.35, 10.835], [10.388, 9.115, 13.086], [9.339, 2.092, 8.086], [1.422, 2.11, 6.25], [8.844, 5.83, 5.484], [1.598, 0.598, 6.831], [8.388, 0.232, 13.198], [6.966, 3.781, 14.802], [8.245, 8.082, 10.669], [9.036, 8.365, 6.142], [7.869, 5.025, 11.612], [6.899, 2.22, 6.924], [0.653, 5.404, 12.35], [2.257, 0.732, 8.309], [3.738, 7.793, 11.154], [9.238, 9.04, 9.896], [7.51, 6.721, 7.578], [4.508, 1.939, 7.712], [8.569, 0.456, 6.189], [2.921, 7.344, 9.78], [1.42, 7.531, 10.456], [5.689, 4.797, 7.104], [4.995, 7.799, 18.072], [2.621, 10.382, 5.795], [6.006, 6.187, 7.877], [9.541, 4.578, 6.199], [8.461, 1.982, 6.704], [4.902, 8.945, 11.029], [5.789, 6.127, 9.443], [0.27, 8.364, 9.716], [9.264, 9.726, 6.979], [5.273, 6.654, 16.884], [4.771, 0.062, 11.436], [1.624, 3.633, 6.804], [0.475, 1.033, 12.849], [9.81, 0.021, 12.424], [5.227, 0.574, 5.543], [4.481, 6.697, 12.074], [0.638, 4.596, 5.94], [2.016, 4.858, 12.967], [5.017, 7.252, 7.156], [2.23, 8.308, 11.779], [7.383, 1.429, 12.748], [9.304, 4.631, 7.833], [4.519, 5.859, 5.006], [5.155, 7.275, 5.529], [0.322, 10.137, 7.023], [0.844, 6.071, 10.882], [6.764, 3.452, 16.373], [6.736, 7.377, 5.145], [3.768, 0.161, 12.659], [4.384, 8.617, 5.108], [4.37, 9.854, 7.654], [10.365, 6.518, 13.196], [9.746, 3.644, 10.238], [8.892, 3.836, 11.579], [8.979, 3.137, 5.682], [7.111, 2.236, 14.131], [10.008, 3.449, 8.718], [5.648, 4.321, 14.066], [9.319, 7.793, 15.182], [3.6, 2.9, 22.473], [1.739, 6.425, 19.866], [8.843, 1.489, 21.988], [3.602, 1.528, 23.948], [1.852, 4.018, 22.171], [3.827, 0.16, 19.81], [0.101, 2.903, 22.469], [7.083, 7.78, 20.321], [5.416, 1.376, 19.922], [1.584, 10.269, 18.83], [5.348, 1.489, 21.987], [3.598, 6.788, 23.919], [8.222, 4.776, 14.708], [0.16, 7.907, 20.251], [2.696, 4.379, 15.445], [1.855, 9.274, 22.159], [5.382, 6.676, 19.886], [7.028, 2.732, 20.359], [7.1, 4.348, 23.992], [0.062, 5.224, 16.137], [3.597, 4.346, 23.994], [0.103, 8.158, 22.44], [5.348, 5.496, 23.557], [8.848, 4.015, 22.177], [2.178, 1.296, 14.925], [3.606, 9.584, 23.978], [8.853, 0.233, 23.565], [1.583, 0.832, 16.761], [5.348, 4.016, 22.182], [0.102, 4.348, 23.986], [7.103, 8.154, 22.444], [3.412, 9.155, 18.528], [0.099, 6.788, 23.911], [5.346, 6.743, 21.965], [6.936, 5.331, 19.779], [8.729, 6.47, 19.718], [5.357, 9.272, 22.162], [1.852, 6.748, 21.961], [0.15, 2.309, 20.203], [1.972, 5.07, 18.216], [7.097, 1.53, 23.949], [0.104, 9.585, 23.978], [0.102, 1.529, 23.939], [8.628, 1.304, 19.877], [3.604, 8.155, 22.441], [7.097, 6.788, 23.92], [7.025, 3.787, 18.359], [3.59, 7.93, 20.308], [8.584, 5.072, 17.947], [5.212, 2.668, 18.37], [8.844, 6.744, 21.962], [7.107, 9.585, 23.983], [3.653, 5.384, 20.093], [10.486, 5.366, 19.86], [6.156, 0.752, 11.951], [1.852, 5.496, 23.55], [9.456, 10.293, 19.051], [7.097, 2.902, 22.474], [9.144, 7.478, 17.985], [0.02, 8.894, 18.322], [8.85, 5.496, 23.552], [0.331, 9.841, 16.546], [6.902, 0.298, 19.42], [5.355, 0.234, 23.566], [1.856, 1.491, 21.986], [8.7, 6.141, 16.137], [8.852, 9.273, 22.16], [1.856, 0.234, 23.564], [3.534, 2.72, 20.371], [3.605, 3.961, 18.684], [1.966, 1.377, 19.941], [3.366, 10.2, 16.871], [1.89, 7.706, 18.173], [6.753, 6.715, 16.332], [3.934, 5.447, 13.911], [2.216, 2.38, 18.192], [1.509, 7.927, 14.7], [5.094, 5.308, 17.881], [10.493, 3.815, 18.025], [8.602, 2.515, 18.311], [1.999, 10.054, 13.6], [1.931, 6.282, 16.309], [6.725, 6.715, 11.162], [8.299, 0.4, 16.219], [1.046, 3.222, 14.553], [0.234, 2.339, 16.376], [4.13, 6.752, 15.755], [8.199, 2.402, 11.784], [4.762, 1.658, 15.533], [10.185, 4.08, 12.595]]}, "structure_after_r2SCAN": {"cell_angstrom": [10.5, 10.5, 29.0], "elements": "Si O Si Si Si O O Si O O Si O O O O O Si O Si O O O O Si O Si Si O O O O Si O O O Si Si Si O O O Si Si Si Si O Si O O O O O O Si O O Si O O O O O O O O O Si O O Si O O Hf Hf O O O O Hf O Hf O O O O O O O Hf O O O O Hf Hf O O O Hf Hf O O Hf Hf O O O Hf O O O O O O O Hf Hf O Hf O O O O O O O O Hf O Hf O Hf Hf O O Hf O Hf O Hf O Hf Hf O O O Dy O O O Dy O Dy Dy Dy Rb Dy O O O Rb O", "tags": "000101000001100001110101011000110100001110110110101011000011010011101011212221211122111211212222122122212211221122212211112211121211211221221111111111111111111111", "positions_angstrom": [[4.517, 4.554, 5.997], [3.075, 4.313, 6.691], [4.161, 9.939, 6.015], [10.085, 7.752, 14.178], [8.043, 7.101, 6.08], [4.218, 0.712, 10.063], [4.951, 3.144, 5.341], [3.866, 0.668, 8.495], [1.1, 3.578, 8.358], [8.564, 9.489, 8.446], [5.426, 1.963, 6.358], [9.327, 10.314, 10.891], [10.029, 9.007, 13.113], [9.339, 2.092, 8.086], [1.422, 2.11, 6.25], [8.844, 5.83, 5.484], [1.598, 0.598, 6.831], [8.059, 0.189, 13.232], [6.509, 3.714, 14.894], [8.021, 8.059, 10.659], [9.036, 8.365, 6.142], [7.67, 4.939, 11.497], [6.899, 2.22, 6.924], [0.319, 5.291, 12.426], [2.257, 0.732, 8.309], [3.489, 7.711, 11.299], [9.065, 9.003, 9.928], [7.51, 6.721, 7.578], [4.508, 1.939, 7.712], [8.569, 0.456, 6.189], [2.686, 7.248, 9.927], [1.182, 7.438, 10.582], [5.689, 4.797, 7.104], [4.401, 7.696, 18.192], [2.621, 10.382, 5.795], [6.006, 6.187, 7.877], [9.541, 4.578, 6.199], [8.461, 1.982, 6.704], [4.593, 8.914, 11.183], [5.725, 6.131, 9.437], [0.096, 8.331, 9.83], [9.264, 9.726, 6.979], [4.722, 6.574, 16.998], [4.451, 0.044, 11.51], [1.624, 3.633, 6.804], [0.133, 0.945, 12.983], [9.481, -0.058, 12.485], [5.227, 0.574, 5.543], [4.262, 6.616, 12.189], [0.638, 4.596, 5.94], [1.69, 4.694, 12.974], [5.017, 7.252, 7.156], [1.971, 8.162, 11.95], [7.083, 1.417, 12.792], [9.304, 4.631, 7.833], [4.519, 5.859, 5.006], [5.155, 7.275, 5.529], [0.322, 10.137, 7.023], [0.519, 6.013, 10.984], [6.289, 3.316, 16.449], [6.736, 7.377, 5.145], [3.318, 0.171, 12.619], [4.384, 8.617, 5.108], [4.37, 9.854, 7.654], [10.069, 6.382, 13.338], [9.643, 3.534, 10.247], [8.653, 3.717, 11.505], [8.979, 3.137, 5.682], [6.876, 2.244, 14.171], [10.008, 3.449, 8.718], [5.136, 4.112, 14.17], [8.832, 7.733, 15.173], [3.004, 2.778, 22.59], [1.161, 6.326, 19.966], [8.247, 1.367, 22.104], [3.006, 1.406, 24.064], [1.257, 3.896, 22.288], [3.25, 0.074, 19.955], [-0.495, 2.781, 22.585], [6.495, 7.67, 20.435], [4.844, 1.287, 20.03], [1.02, 10.173, 18.969], [4.753, 1.367, 22.104], [3.002, 6.666, 24.035], [7.66, 4.828, 14.816], [-0.428, 7.813, 20.352], [2.16, 4.311, 15.506], [1.259, 9.152, 22.276], [4.805, 6.568, 20.003], [6.452, 2.639, 20.466], [6.505, 4.226, 24.108], [-0.504, 5.243, 16.335], [3.001, 4.224, 24.11], [-0.492, 8.036, 22.556], [4.753, 5.374, 23.674], [8.253, 3.893, 22.293], [1.8, 1.154, 15.042], [3.01, 9.462, 24.094], [8.258, 0.111, 23.682], [1.101, 0.755, 16.862], [4.752, 3.894, 22.298], [-0.493, 4.226, 24.103], [6.507, 8.032, 22.56], [2.835, 9.065, 18.683], [-0.496, 6.666, 24.028], [4.75, 6.621, 22.082], [6.348, 5.231, 19.869], [8.15, 6.382, 19.802], [4.762, 9.15, 22.279], [1.257, 6.626, 22.078], [-0.435, 2.203, 20.35], [1.417, 4.982, 18.318], [6.502, 1.408, 24.065], [-0.491, 9.463, 24.094], [-0.493, 1.407, 24.055], [8.067, 1.228, 19.985], [3.009, 8.033, 22.558], [6.502, 6.666, 24.036], [6.477, 3.689, 18.439], [2.998, 7.823, 20.433], [8.001, 5.01, 18.043], [4.65, 2.578, 18.465], [8.249, 6.622, 22.079], [6.511, 9.463, 24.099], [3.085, 5.28, 20.195], [9.903, 5.279, 19.938], [5.782, 0.721, 12.162], [1.256, 5.374, 23.667], [8.888, 10.237, 19.113], [6.502, 2.78, 22.591], [8.564, 7.43, 18.078], [-0.537, 8.826, 18.422], [8.254, 5.374, 23.669], [-0.166, 9.774, 16.663], [6.333, 0.204, 19.568], [4.76, 0.112, 23.683], [1.26, 1.369, 22.102], [8.169, 6.158, 16.254], [8.257, 9.151, 22.277], [1.26, 0.112, 23.68], [2.949, 2.631, 20.482], [3.038, 3.862, 18.781], [1.383, 1.294, 20.057], [2.878, 10.136, 17.047], [1.323, 7.617, 18.284], [6.208, 6.684, 16.474], [3.513, 5.359, 13.989], [1.622, 2.297, 18.306], [1.066, 7.887, 14.836], [4.527, 5.209, 17.953], [9.935, 3.757, 18.041], [8.067, 2.443, 18.415], [1.642, 9.947, 13.668], [1.42, 6.19, 16.396], [6.535, 6.669, 11.221], [7.867, 0.418, 16.266], [0.687, 3.004, 14.513], [-0.222, 2.27, 16.368], [3.621, 6.661, 15.827], [7.882, 2.317, 11.736], [4.417, 1.39, 15.489], [9.835, 3.966, 12.649]]}, "notes_on_the_results": {"known_limit": "Where our DFT code holds a lanthanide's 4f shell in the core, it uses pslibrary's PAW files with an added f projector. That projector was set by agreement with VASP, so a repeat in VASP isn't wholly independent. "}, "run_times": ["melt and quench of 2 cells with the learned potential PET-MAD, 64 runs (162 atoms): 2,013 to 7,165 s each on 4 vCPUs (AMD EPYC, Intel Xeon).", "r²SCAN relaxation in our DFT code, 127 runs (162 atoms): 134 to 1,082 s each on 16 vCPUs (AMD EPYC, Intel Xeon).", "HSE06 single point in our DFT code, 4 runs (162 atoms): 441 to 840 s each on 16 vCPUs (AMD EPYC, Intel Xeon)."]}